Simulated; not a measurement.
{"formula": "LaAu11Sn", "space_group": "C2/m", "property": "electric field gradients and quadrupole couplings", "method": {"name": "r²SCAN", "program": "dft", "known_error": "These runs use's own PAW data, which differ from the ground state's."}, "notes": ["The gradients are for atoms at rest. Vzz is the tensor's principal value of largest size. A coupling is the size of eQVzz/h, for the isotope's tabulated quadrupole moment Q (Stone, IAEA, INDC(NDS)-0833, 2021). A site's number counts its element's sites in the structure's order.", "Spin–orbit coupling is left out, which can move the gradients at and beside Au and Sn. In our tests it moved some heavy elements' by next to nothing, and Bi's in Bi₂Se₃ by over half."], "caution": "Some of these results are doubtful; see the notes after them.", "values": {"sites": {"La": {"Vzz_1e21_V_per_m2": 1.71, "asymmetry": 0.44, "isotope": "139La", "quadrupole_coupling_size_MHz": 8.53, "highest_NQR_line_MHz": 1.79}, "Au1": {"Vzz_1e21_V_per_m2": 6.43, "asymmetry": 0.43, "Vzz_axis": "at 23° to its shortest bond (to Sn)", "isotope": "197Au", "quadrupole_coupling_size_MHz": 85.0, "highest_NQR_line_MHz": 43.8}, "Au2": {"Vzz_1e21_V_per_m2": 21.8, "asymmetry": 0.69, "Vzz_axis": "at 70° to its shortest bond (to Au)", "isotope": "197Au", "quadrupole_coupling_size_MHz": 288, "highest_NQR_line_MHz": 155}, "Au3": {"Vzz_1e21_V_per_m2": -18.5, "asymmetry": 0.17, "Vzz_axis": "at 28° to its shortest bond (to Au)", "isotope": "197Au", "quadrupole_coupling_size_MHz": 245, "highest_NQR_line_MHz": 123}, "Au4": {"Vzz_1e21_V_per_m2": 13.0, "asymmetry": 0.9, "Vzz_axis": "towards a neighbouring Au", "isotope": "197Au", "quadrupole_coupling_size_MHz": 171, "highest_NQR_line_MHz": 96.7}, "Sn": {"Vzz_1e21_V_per_m2": 5.59, "asymmetry": 0.55}}}, "structure": {"cell": {"a": 5.555, "b": 12.773, "c": 7.767, "beta": 111.17}, "sites": [["La", "2a", 0, 0, 0], ["Au", "2c", 0, 0, 0.5], ["Au", "4e", 0.25, 0.25, 0], ["Au", "8j", 0.105, 0.3926, 0.2124], ["Au", "8j", 0.1666, 0.1774, 0.338], ["Sn", "2d", 0, 0.5, 0.5]], "relaxed_in": "r²SCAN", "starting_structure": "a calculated one from the Alexandria database"}, "ground_state": {"method": "r²SCAN", "program": "dft", "energy_above_hull_meV_per_atom": 49, "magnetic_order": "none"}, "notes_on_the_results": {"notes": ["By Löwdin's projections in the DFT code, Au2's d orbitals hold 9.73 electrons, and dxy + dx²−y² − (dxz + dyz)/2 − dz² is +0.01, with z along the axis of Vzz; Au3's d orbitals hold 9.72 electrons, and dxy + dx²−y² − (dxz + dyz)/2 − dz² is +0.03, with z along the axis of Vzz; Au4's d orbitals hold 9.77 electrons, and dxy + dx²−y² − (dxz + dyz)/2 − dz² is 0.00, with z along the axis of Vzz. These counts move charge from anions to cations, so they compare only between sites with like neighbours, and to about 0.03 electron. A positive imbalance makes Vzz more positive, but uneven p orbitals, which aren't counted, often outweigh it.", "The gradient at Au1, Au2, Au3 and Au4 is less sure than the known error says. Those of linear gold(I) were 11 to 38% too small, and those of square-planar gold(III) up to 1.9 mm/s off, most of all where the measured one is near zero.", "At La and Sn, a coarser mesh of k-points may change the gradient by up to a quarter, or by 0.04 × 10²¹ V/m² where it is small.", "Where the asymmetry is near 1, Vzz's sign and axis say little."]}, "run_times": {"this_property": ["r²SCAN single point with electric field gradients (13 atoms, 756 k-points): 48 s on 16 vCPUs (Intel Xeon).", "r²SCAN single point with electric field gradients on a coarser k-mesh as a check (13 atoms, 375 k-points): 3.3 min on 4 vCPUs (Intel Xeon).", "r²SCAN single point (13 atoms, 375 k-points): 42 s on 16 vCPUs (Intel Xeon).", "Together these used 37 vCPU-minutes."]}}